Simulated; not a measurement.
{"formula": "C6H11N3", "space_group": "C2/c", "property": "spin–orbit splittings at the band edges", "method": {"name": "r²SCAN with spin–orbit coupling", "program": "dft", "known_error": "In our tests on 11 semiconductors with no atom heavier than tellurium, r²SCAN's split-off energies were typically 5% under the measured ones (in Carrier and Wei, arXiv:cond-mat/0403409), while its gaps are usually too narrow, and its spin splittings have had only one test against measurement (Sakano et al., arXiv:1205.3005)."}, "notes": ["The bands, and so the gap, were made self-consistent with spin–orbit coupling, with no atom moved.", "The crystal has an inversion, which with time reversal keeps every level twofold, so no band's spins are split.", "Coordinates of k are in the reciprocal axes of the conventional cell.", "The remaining notes are on the crystal's structure and ground state.", "In a crystal of molecules, the gap in r²SCAN+rVV10 was typically 35 to 45% narrower than by G₀W₀ in our tests."], "structure": {"cell": {"a": 18.629, "b": 7.373, "c": 9.602, "beta": 101.21}, "sites": [["C", "8f", 0.049, 0.2235, 0.0972], ["C", "8f", 0.0766, 0.3555, -0.0039], ["C", "8f", 0.1001, 0.0807, 0.6864], ["C", "8f", 0.1586, 0.1373, 0.0509], ["C", "8f", 0.1558, 0.2173, 0.6544], ["C", "8f", 0.2286, 0.1232, 0.6586], ["H", "8f", 0.0089, 0.1883, 0.4318], ["H", "8f", 0.0447, 0.3409, 0.8872], ["H", "8f", 0.0459, 0.1421, 0.6764], ["H", "8f", 0.0605, 0.2759, 0.207], ["H", "8f", 0.072, 0.4965, 0.0274], ["H", "8f", 0.1162, 0.0299, 0.7958], ["H", "8f", 0.137, 0.2745, 0.5484], ["H", "8f", 0.1619, 0.3268, 0.7321], ["H", "8f", 0.2321, 0.2841, 0.3751], ["H", "8f", 0.2481, 0.4186, 0.2321], ["H", "8f", 0.2653, 0.0922, 0.0396], ["N", "8f", 0.0951, 0.067, 0.0851], ["N", "8f", 0.1529, 0.3031, 0.002], ["N", "8f", 0.2185, 0.0318, 0.0621]], "relaxed_in": "r²SCAN+rVV10", "starting_structure": "a measured one from the Crystallography Open Database"}, "values": {"r²SCAN_gap_without_the_coupling_eV": 4.48, "r²SCAN_gap_with_the_coupling_eV": 4.48, "valence_top_at": "zone-boundary point k = (1, 0, 0)", "conduction_bottom_at": "near k = (0, 0.17, 0)", "valence_spin_splitting_meV": 0, "valence_spin_splitting_coefficient_α_eV_Å": 0, "conduction_spin_splitting_meV": 0, "conduction_spin_splitting_coefficient_α_eV_Å": 0}, "ground_state": {"method": "r²SCAN+rVV10", "program": "dft", "energy_above_hull_meV_per_atom": 141, "magnetic_order": "none"}, "notes_on_the_results": {"notes": ["Without the coupling, neither edge is a threefold level that lies clear of the other bands, so no split-off energy is given.", "The remaining notes are on the crystal's structure and ground state.", "Its volume ends 6% smaller than in the measured structure from which it began. The calculation leaves out thermal and zero-point expansion."]}, "run_times": {"this_property": ["r²SCAN single point, 2 runs (80 atoms): 8 s (15 k-points) and 40 s (72 k-points) on 16 vCPUs (Intel Xeon).", "r²SCAN single point with band energies, 2 runs (80 atoms, 15 k-points): 11 s (bands at 16 k-points) and 25 s (bands at 51 k-points) on 16 vCPUs.", "r²SCAN+SOC single point with band energies (80 atoms, 15 k-points, with a search for the band edges over many further k-points): 14 s on 16 vCPUs (AMD EPYC).", "Together these used 26 vCPU-minutes."]}}